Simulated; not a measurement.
{"formula": "C20H24N2O6", "space_group": "P-1", "property": "orbital make-up of the electronic states", "method": {"name": "r²SCAN+rVV10, with Löwdin's projections of the states", "program": "our DFT code", "known_error": "In our tests on 61 crystals, our DFT code and VASP agreed within 0.05 eV on a centre and 1 point on a share nine times in ten, but another choice of orbitals often changes a share by 10 to 60% of itself, and typically moves a centre by 0.1 eV, or by 0.3 for an early metal's d and 0.7 for a metal's p."}, "notes": ["Our DFT code projects the states on free atoms' orbitals, made orthogonal by Löwdin's method, and our own script averages over energy, so counts and shares are approximate.", "A shell's centre is the mean energy of the middle 80% of its filled states, over all its element's atoms, and its marks are the means around their 10% and 90% points. Its count includes its share of the bonds, so a formally empty shell has one too.", "What a shell has below the lowest energy that is counted, as in the 2s bands of N, O and F, is left out, so its count can be short.", "Energies are from the valence-band top, and states are counted down to −12 eV. A shell may have gaps between its marks, so its centre is a mean and needn't be a level. Weight in a distant band can pull a mark far out, and the centre too.", "The shares of the highest filled and the lowest empty state are means over any states that are degenerate with them. Those within 0.3 eV can differ, since a flatter band nearby can outweigh that state.", "The rest of the states lies in shells that aren't named, such as most elements' outer s, or in no orbital, as between the atoms.", "The remaining notes are on the crystal's structure and ground state.", "In a crystal of molecules, the gap in r²SCAN+rVV10 was typically 35 to 45% narrower than by G₀W₀ in our tests."], "structure": {"cell": {"a": 7.36, "b": 7.685, "c": 8.922, "alpha": 89.43, "beta": 74.75, "gamma": 65.93}, "sites": [["C", "2i", 0.0105, 0.2711, 0.0624], ["C", "2i", 0.1484, 0.8054, 0.6877], ["C", "2i", 0.2419, 0.471, 0.7277], ["C", "2i", 0.268, 0.4144, 0.3148], ["C", "2i", 0.3054, 0.0904, 0.4009], ["C", "2i", 0.3223, 0.5252, 0.2038], ["C", "2i", 0.3638, 0.2146, 0.2873], ["C", "2i", 0.4311, 0.7609, 0.9657], ["C", "2i", 0.4725, 0.4406, 0.0599], ["C", "2i", 0.4836, 0.8711, 0.8533], ["H", "2i", 0.0565, 0.1204, 0.0287], ["H", "2i", 0.0689, 0.6432, 0.0182], ["H", "2i", 0.1101, 0.0966, 0.5968], ["H", "2i", 0.1482, 0.296, 0.0567], ["H", "2i", 0.1354, 0.4079, 0.7202], ["H", "2i", 0.1491, 0.4847, 0.4229], ["H", "2i", 0.2604, 0.7481, 0.5719], ["H", "2i", 0.2458, 0.6796, 0.231], ["H", "2i", 0.3296, 0.3972, 0.8079], ["H", "2i", 0.3509, 0.4487, 0.6128], ["H", "2i", 0.3138, 0.8337, 0.0743], ["H", "2i", 0.4088, 1.0261, 0.8734], ["O", "2i", 0.0504, 0.9817, 0.7255], ["O", "2i", 0.1392, 0.1873, 0.5187], ["O", "2i", 0.4005, 0.9161, 0.3845], ["N", "2i", 0.1292, 0.6743, 0.7805]], "relaxed_in": "r²SCAN+rVV10", "starting_structure": "a measured one from the Crystallography Open Database"}, "values": {"filled_shells": {"C 2p": {"electrons_per_atom": 2.7, "centre_eV": -4.77, "lower_mark_eV": -8.9, "upper_mark_eV": -1.2}, "H 1s": {"electrons_per_atom": 0.7, "centre_eV": -5.3, "lower_mark_eV": -9.1, "upper_mark_eV": -2.3}, "O 2p": {"electrons_per_atom": 4.7, "centre_eV": -3.34, "lower_mark_eV": -7.5, "upper_mark_eV": -0.6}, "N 2p": {"electrons_per_atom": 2.9, "centre_eV": -4.17, "lower_mark_eV": -7.5, "upper_mark_eV": -0.3}}, "shares_within_0.3_eV_of_the_valence_band_top_percent": {"C 2p": 67, "O 2p": 17, "N 2p": 12, "H 1s": 3, "the rest": 1}, "shares_within_0.3_eV_of_the_conduction_band_bottom_percent": {"C 2p": 84, "O 2p": 12, "the rest": 4}, "shares_of_the_highest_filled_state_percent": {"C 2p": 71, "O 2p": 14, "N 2p": 12, "H 1s": 2, "the rest": 1}, "shares_of_the_lowest_empty_state_percent": {"C 2p": 83, "O 2p": 13, "the rest": 4}}, "ground_state": {"method": "r²SCAN+rVV10", "program": "our DFT code", "energy_above_hull_meV_per_atom": 149, "magnetic_order": "none"}, "notes_on_the_results": {"notes": ["The remaining notes are on the crystal's structure and ground state.", "Its volume ends 6% smaller than in the measured structure from which it began. The calculation leaves out thermal and zero-point expansion."]}, "run_times": {"this_property": ["Our DFT code, r²SCAN+rVV10 single point with density of states (52 atoms, 48 k-points, 504-point k-mesh for the density of states): 2.7 min on 16 vCPUs (Intel Xeon)."]}}